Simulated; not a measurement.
{"series": "Defects on N's site in AlN, at a charge of −2, as scatterers of heat", "what_changes": "the guest", "about": "These values are gathered from the members' own records, and the series may have further members that aren't given here. A pair of members is compared in the methods that have both. The methods disagree on it if two put it in opposite orders, each by more than any stated margin, and it's otherwise too close to tell if one is within that margin. Signs are counted likewise. A percentage is null where the mean size is within the margin. Agreement between methods doesn't show that they're right.", "quantities": [{"quantity": "the thermal resistivity that 1e20 defects per cm³ add at 300 K, in m K/kW", "methods_and_checks": ["Each value is from VASP's force constants in that method, our T-matrix for one defect, and phono3py's Boltzmann equation, with our own sum over the three lowest branches. HSE06 and PBEsol take part of their force constants from r²SCAN, so the three aren't independent. Scattering by free carriers is left out, and for dopants that give them the measured added resistivity is typically four times r²SCAN's. For other impurities r²SCAN's is typically off by a factor of 1.6, either way. Both missed our pass mark of 1.5. Defects nearly always lower the conductivity, so the tally of signs says little here."], "members": [{"member": "H", "note": "In r²SCAN the guest has moved 1.3 Å off the site of the N that it replaces, so it isn't a plain substitution, and is more like an interstitial beside a vacancy.", "r²SCAN": 4.29}, {"member": "B", "r²SCAN": 2.53, "HSE06": 2.47, "PBEsol": 3.1}]}, {"quantity": "the fall in the conductivity, as a mean over directions, at 300 K with 1e20 defects per cm³, in per cent", "methods_and_checks": ["Each value is from VASP's force constants in that method, our T-matrix for one defect, and phono3py's Boltzmann equation, with our own sum over the three lowest branches. HSE06 and PBEsol take part of their force constants from r²SCAN, so the three aren't independent. Scattering by free carriers is left out, and for dopants that give them the measured added resistivity is typically four times r²SCAN's. For other impurities r²SCAN's is typically off by a factor of 1.6, either way. Both missed our pass mark of 1.5. Defects nearly always lower the conductivity, so the tally of signs says little here."], "members": [{"member": "H", "note": "In r²SCAN the guest has moved 1.3 Å off the site of the N that it replaces, so it isn't a plain substitution, and is more like an interstitial beside a vacancy.", "r²SCAN": 59.2}, {"member": "B", "r²SCAN": 46.2, "HSE06": 45.3, "PBEsol": 48.9}]}, {"quantity": "the guest's mean stiffness against being moved alone, as a change in per cent from that of the atom that it replaces", "methods_and_checks": ["Each value is from VASP's force constants in that method, our T-matrix for one defect, and phono3py's Boltzmann equation, with our own sum over the three lowest branches. HSE06 and PBEsol take part of their force constants from r²SCAN, so the three aren't independent. Scattering by free carriers is left out, and for dopants that give them the measured added resistivity is typically four times r²SCAN's. For other impurities r²SCAN's is typically off by a factor of 1.6, either way. Both missed our pass mark of 1.5."], "members": [{"member": "H", "note": "In r²SCAN the guest has moved 1.3 Å off the site of the N that it replaces, so it isn't a plain substitution, and is more like an interstitial beside a vacancy.", "r²SCAN": -74.0}, {"member": "B", "r²SCAN": 16.0, "HSE06": 15.0, "PBEsol": 15.0}]}]}